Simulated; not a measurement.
{"film": "amorphous In–Ga oxide (In:Ga = 2:1)", "defect": "one F in place of an O", "series": "F atoms in place of O in amorphous In–Ga oxide (In:Ga = 2:1), from site to site", "method": "Plane-wave PAW DFT in our DFT code, at the one k-point (¼, ¼, ¼) and at the film's own fixed lattice. r²SCAN found the structures, with the middle of a smooth cutoff at 330 eV in the searches and then at 540 eV. HSE06, DD-PBE0 and HISS are single points at those structures, at 510 eV. DD-PBE0 has 1/ε∞ = 0.259 of exact exchange, by the film's calculated ε∞, and HISS is a double range-separated hybrid. An even number of electrons was relaxed without spin, and then tested for a lower magnetic state in r²SCAN, but not in the hybrids. \"HSE06, relaxed\" is no single point, but has each structure converged again in HSE06. At each charge DFT relaxed starting structures about the site. Where a first round of those gave a form of the wanted sort, with an even number of electrons, a learned potential proposed more. The lowest form of that sort was taken, which needn't be the lowest in the cell. Where hops were searched, it then settled, step by step, into any lower minimum that it reaches with its charge kept, either over less than 0.2 eV or, if that minimum is no hop away, by a way no higher than its lowest hop. The film wasn't annealed about it. At +1 it's the ion F⁻ at the chosen O's site, or within 2.5 Å of it. At −1, r²SCAN searched for a form that traps two further electrons on metals, of which one lies within 4.2 Å of that site or of the ion. Where there is none, or the level (+1/−1) lies over the conduction edge, it's a shallow donor as far as this search shows, and any such trap is at most metastable. Its starts had the ion at or beside its site, so that form and level are for an ion that has had no time to diffuse away. Parting into a neutral vacancy and a distant ion is often lower, and is estimated apart, where both were calculated. That adds the vacancy's formation energy to that of the added ion that is its cell's lowest in r²SCAN, with no interaction or barrier. Charge 0 wasn't searched, since all three traps of one electron that we tested gave it to the band in a larger cell. A formation energy has the Fermi level at the same method's conduction edge, counts F from ½F₂ and O from ½O₂ at rest, and has Kumagai and Oba's correction for a charge's images. A level (q/q′) is the Fermi level at which those charges' lowest forms tie. Unless they say otherwise, levels are counted from the same method's conduction edge in the perfect cell, with its atoms at rest, so a positive one is in the band. The valence edge is that cell's highest filled level, and a level under it means that the holes would rather be in the band. Two charges' forms may lie at different places, and what is calculated from both then includes the energy of that move. The edges are from a 2×2×2 mesh through Γ. Electrons that spread over more than a quarter of the atoms are the band's, and give no value. Atoms' charges and spins, lengths and harmonic wavenumbers are r²SCAN's, the last with all but the defect's own atoms held. A free energy adds the ideal gases, those atoms' modes and an O₂'s spin states, less the chosen O's three modes for each O of the film that those atoms include or replace, and no other change in the film's vibrations or edges. To see whether the glass itself had relaxed, each of r²SCAN's forms was undone and relaxed, which can miss a gain. A form one hop away wasn't, and may include one. It's the end of a hop that was recorded, and others may end lower. In, Ga and Zn count as bonded to O, F or N within 2.65, 2.35 and 2.5 Å, and to Cl within 0.35 more. Two anions are bonded within 2.1 Å, or 2.3 with Cl. A metal's count of O leaves out an added O₂. Its bond to O is broken or made if it passes that length by 0.15 Å on both sides. Coordinates are in Å from the middle of the defect's anions, or from the O that has most of a lone hole, as are a form's distances to the chosen site and to other forms. The film's change leaves out any atom that is added or taken out, with its bonds.", "film's_making": "The film is modelled by 8 cubic, periodic and stoichiometric cells of 180 atoms, with no surface and no hydrogen of their own. A learned potential cooled each from a melt, at 10 K/ps from 1,900 to 700 K, at no pressure. r²SCAN relaxed the cells to zero pressure, though a cube keeps a shear stress of about 1 GPa, and aged them: it put a vacancy (neutral, and +2) or a proton at each O, or a hydride beside each metal atom, relaxed, undid that and relaxed again, and kept any form that was over 0.04 eV lower with no O–O or metal–metal bond. A wider search can still find lower ones. A sputtered or ALD film isn't made so, and its structure may differ.", "known_errors": "At 30 sites of ten such defects in three compositions, r²SCAN's search was repeated with up to twice the starts and other random shakes. Of their 55 forms, 51 kept their energy within 0.05 eV. The other four differed by 0.3 to 0.5 eV (20 to 35% of r²SCAN's mean gap), two each way, so a search can miss a lower form. The two that fell were among the five traps beside F or Cl, so the level (+1/−1) may well be too high, there by 0.15 eV. In cells four times as large, relaxed again in r²SCAN at the lower cutoff and with no new search, 55 formation energies moved by 0.13 eV, and 39 levels by 0.12 (root mean squares; both about 9% of that gap). Those of charged added O, of two holes and of two trapped electrons moved by up to 0.5. At the same structures, 16 r²SCAN levels differed in VASP by 0.04 eV, and 47 formation energies by 0.08 (root mean squares; 3 and 6% of that gap). From each method's conduction edge, 27 two-electron levels of added O, and of N, F or Cl in an O's place, lay on average 0.60 eV higher in r²SCAN than in the RPA with G₀W₀'s edge, and 0.42 higher in HSE06 (20 and 14% of G₀W₀'s gap). DD-PBE0's and HISS's differed from the RPA's by 2 and 4% of it (root mean squares).", "lab_check": "No energy or level of this defect in an amorphous film was compared with a measurement, so those and their trends with composition are unchecked. In crystals, the enthalpies of making ZnF₂ and GaF₃ from their metals' oxides and F₂, with O₂ given off, were compared with measured ones, at 298 K and with r²SCAN's harmonic modes. HSE06's were 2.5% off (0.05 eV for each F; a root mean square), within our bar of 0.2 eV, r²SCAN's and DD-PBE0's 3%, and HISS's 6%. In crystalline In₂O₃ and ZnO, r²SCAN's search found no form that traps further electrons. That agrees with measured films of In₂O₃ and (Mg,Zn)O, in which F is a shallow donor, though most of their F gives no carrier. HSE06's gap of amorphous InGaZnO₄ is 21% under measured ones, and DD-PBE0's and HISS's are 8 to 9% over.", "cell": {"atoms": "In48 Ga24 O108", "side_Å": 13.28, "film's_density_g/cm³": 6.44}, "site": "cell 6, site 78 (In4), an O that was chosen at random, apart from its cell's others", "that_O_in_the_perfect_film": {"its_metals_(and_how_many_O_each_has)": "In at 2.16 Å (6 O), In at 2.17 Å (6 O), In at 2.25 Å (5 O), In at 2.30 Å (6 O)", "Bader_charge_e": -1.3, "electron's_potential_energy_over_the_mean_at_O_eV": 0.22, "atoms_within_3.5_Å_of_it_xyz": "O 0.00 0.00 0.00; In -1.36 1.67 -0.15; In -1.12 -0.95 1.60; In 1.07 -1.82 -0.79; In 1.79 1.34 -0.53; O 0.31 -2.45 1.14; O 0.00 2.25 -1.63; O 2.33 -0.36 -1.57; O -2.41 0.85 1.60; O 2.63 0.58 1.36; O 0.11 0.43 3.04; O -3.01 0.83 -1.23"}, "cell's_gap_eV": {"r²SCAN": 1.55, "HSE06": 2.56, "DD-PBE0": 3.34, "HISS": 3.52, "HSE06, relaxed": 2.62}, "calculated_static_permittivity_in_the_correction": 14.8, "charges": [{"charge": "+1", "starting_structures": "24", "it_is": "a fluoride ion", "its_anions": [{"atom": "F", "its_metals_(and_how_many_O_each_has)": "In at 2.21 Å (5 O), In at 2.21 Å (5 O), In at 2.43 Å (4 O), In at 2.63 Å (5 O)", "Bader_charge_e": -0.81}], "from_the_chosen_site_Å": 0.14, "film's_change": {"furthest_move": "In by 0.21 Å"}, "atoms_within_3.5_Å_xyz": "F 0.00 0.00 0.00; In -1.08 -0.94 1.69; In -1.25 1.83 -0.10; In 1.26 -1.91 -0.82; O 0.44 -2.31 1.11; In 2.10 1.49 -0.56; O 0.22 2.21 -1.51; O 2.33 -0.31 -1.56; O -2.26 0.89 1.60; O 0.22 0.48 3.01; O 2.71 0.61 1.33; O -2.86 0.91 -1.18; O -1.86 -1.94 -2.11", "its_own_atoms'_wavenumbers_cm⁻¹": [370, 298, 124], "formation_energy_eV": {"r²SCAN": -1.42, "HSE06": -1.26, "DD-PBE0": -0.93, "HISS": -0.93, "HSE06, relaxed": -1.24}, "of_which_the_images'_correction_in_r²SCAN_eV": 0.1, "to_add_for_a_free_energy_eV": {"against": "1 bar of F₂ and 0.2 bar of O₂", "100 °C": -0.07, "250 °C": -0.09, "400 °C": -0.12}}, {"charge": "−1", "starting_structures": "46, of which 36 shared their charge with a band, or had no bond to hold it", "it_is": "a fluoride ion, with two electrons trapped near it", "its_anions": [{"atom": "F", "its_metals_(and_how_many_O_each_has)": "In at 2.12 Å (5 O), In at 2.25 Å (5 O), In at 2.30 Å (4 O)", "Bader_charge_e": -0.8}], "trapped_electrons": {"of_the_highest_filled_level": "Ga with 3 O has 18% (and gains 0.57 e), In with 3 O has 18% (and gains 0.64 e)", "closest_of_those_metals": "Ga–In at 2.51 Å, against 4.84 in the perfect film"}, "from_the_chosen_site_Å": 0.13, "film's_change": {"furthest_move": "In by 2.40 Å", "move_over_0.5_Å": "2 In, 4 O and 1 Ga", "bonds_broken": "4 In–O and 4 Ga–O", "bonds_made": "5 In–O and 1 Ga–O"}, "atoms_within_3.5_Å_xyz": "F 0.00 0.00 0.00; In -1.07 1.82 -0.17; In -1.16 -1.05 1.61; In 0.26 -1.77 -1.45; O -0.10 -2.52 0.50; O 1.96 -0.57 -1.75; O -2.21 0.82 1.57; In 2.73 -0.91 0.11; O 0.10 2.35 -1.85; O 0.27 0.37 2.99; O -2.70 0.76 -1.24; O -1.73 -2.10 -2.15; O 3.04 0.72 1.52; O -0.44 3.17 1.40", "its_own_atoms'_wavenumbers_cm⁻¹": [417, 304, 162], "trapped_electrons'_Kohn–Sham_level_from_the_conduction_edge_eV": {"r²SCAN": -0.64, "HSE06": -1.29, "DD-PBE0": -2.02, "HISS": -1.92, "HSE06, relaxed": -1.31}, "formation_energy_eV": {"r²SCAN": 1.7, "HSE06": 1.47, "DD-PBE0": 1.12, "HISS": 1.07, "HSE06, relaxed": 1.4}, "of_which_the_images'_correction_in_r²SCAN_eV": 0.05, "to_add_for_a_free_energy_eV": {"against": "1 bar of F₂ and 0.2 bar of O₂"}}], "between_the_charges'_forms_in_r²SCAN_Å": {"+1 and −1": 0.1}, "levels_from_the_conduction_edge_eV": {"(+1/−1)": {"r²SCAN": 1.56, "HSE06": 1.37, "DD-PBE0": 1.03, "HISS": 1.0, "HSE06, relaxed": 1.32}}, "stablest_of_these_charges_at_the_conduction_edge,_before_any_hop": {"r²SCAN": "+1", "HSE06": "+1", "DD-PBE0": "+1", "HISS": "+1", "HSE06, relaxed": "+1"}, "those_methods_agree_on_it": true, "notes": ["At charge −1, the film doesn't go back once the defect is undone, but in r²SCAN stays 0.20 eV over where it began.", "In r²SCAN, HSE06, DD-PBE0, HISS and relaxed HSE06 it's a shallow donor here, unless the ion can leave its site behind, and this form at −1 is at most metastable."], "note_on_the_runs": "A run of rough relaxations has up to four, with the time of all and the steps of the longest.", "run_times": ["rough r²SCAN relaxations of a search, in our DFT code, 30 runs (180 atoms): 71 to 1,762 s each on 4 vCPUs (AMD EPYC, Intel Xeon).", "relaxations with a learned potential, and not DFT (180 atoms): 7 s on one shared H100.", "r²SCAN relaxation and single point, in our DFT code, 4 runs (180 atoms): 166 to 437 s each on 8 vCPUs (AMD EPYC, Intel Xeon).", "single points in HSE06, DD-PBE0, HISS, with the search for lower states, in our DFT code, 2 runs (180 atoms): 43 to 45 s each on one H100.", "HSE06 relaxation and single point, in our DFT code, 2 runs (180 atoms): 24 to 38 s each on one H100.", "r²SCAN force constants by finite differences, in our DFT code, 3 runs (180 atoms): 216 to 911 s each on 8 vCPUs (AMD EPYC, Intel Xeon).", "the molecule F₂ in each method, with its modes, in our DFT code (2 atoms): 170 s on 8 vCPUs (AMD EPYC).", "the molecule O₂ in each method, in our DFT code (2 atoms): 82 s on one H200.", "rough r²SCAN relaxations of a search, in our DFT code (180 atoms): 60 s on 8 vCPUs (AMD EPYC).", "single points in HSE06, DD-PBE0, HISS, with the search for lower states, in our DFT code (180 atoms): 38 s on one H200.", "HSE06 relaxation and single point, in our DFT code (180 atoms): 20 s on one H200.", "single points in r²SCAN, HSE06, DD-PBE0, HISS, with the search for lower states, in our DFT code (180 atoms): 132 s on one H200.", "single points in HSE06, with the search for lower states, in our DFT code (180 atoms): 38 s on one H200."]}